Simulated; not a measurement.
{"formula": "PbCu2MnCl6", "space_group": "R-3", "property": "relaxed structure and formation energy", "method": {"name": "r²SCAN+U (U = 1.7 eV on Mn)", "program": "dft", "known_error": "On oxides and halides with a U in our tests, it missed measured formation enthalpies by 0.03 eV per atom and volumes by 1% on average. Its competing phases and elements may have used any of our builds. Put on one zero, their energies agreed within 0.13 meV per atom in nine of ten, but about one magnetic run in fifty ended in another state."}, "notes": ["A learned potential took the relaxation's first steps, and DFT finished it. No distortion of lower symmetry was looked for, except any that an order of spins or orbitals brings, so the crystal may be unstable against one.", "The values with spin–orbit coupling rest on a further run, with no atom moved and the spins started along c. All the others leave it out. In our tests on four compounds of Pb, formation energies lay 0.12 eV per atom below measured enthalpies on average without the coupling, and 0.03 below with it.", "The hull is built from a list of measured and predicted phases of these elements, in the same method. Most of those were relaxed by a learned potential and then loosely by DFT, which in a few left the potential's cell as it was.", "The energies of the metals with a U, and of O₂, F₂ and Cl₂, each have a shift that is fitted to measured formation enthalpies.", "The formation energy is relative to fcc Pb, fcc Cu, Mn's fitted energy and Cl₂'s fitted energy.", "Our list of phases has no other structure of this formula, so none was compared.", "r²SCAN binds monovalent Cu in halides too weakly against divalent Cu and the metal, by 0.3 to 0.5 eV for each Cu atom in our tests against measurement. So it makes the real CuCl, CuBr and CuI unstable, and halides with less Cu too stable.", "Its gap is called direct or indirect in the zone of the magnetic cell, which is twice as large as the crystal's primitive cell and folds its bands.", "In our tests on five chlorides and bromides, the gap in r²SCAN with a U was up to 1.5 eV too narrow.", "With spin–orbit coupling a gap in r²SCAN+U is usually too narrow, so it needn't be nearer the real one than the gap without.", "r²SCAN+U can choose the wrong magnetic order, or give one to a crystal that really has none."], "structure": {"cell": {"a": 6.661, "c": 18.955}, "sites": [["Pb", "3a", 0, 0, 0], ["Cu", "6c", 0, 0, 0.2413], ["Mn", "3b", 0, 0, 0.5], ["Cl", "18f", 0.0144, 0.3188, 0.4222]], "relaxed_in": "r²SCAN+U (U = 1.7 eV on Mn)", "before_relaxation": {"source": "a calculated one from the Alexandria database", "space_group": "R-3", "cell": {"a": 6.66, "c": 19.338}, "sites": [["Pb", "3a", 0, 0, 0], ["Cu", "6c", 0, 0, 0.2402], ["Mn", "3b", 0, 0, 0.5], ["Cl", "18f", 0.0132, 0.3163, 0.4232]]}}, "values": {"formation_energy_eV_per_atom": -1.094, "energy_above_hull_meV_per_atom": 50, "band_gap_eV": 2.5, "gap_is_direct": true, "least_direct_gap_eV": 2.5, "density_g_per_cm3": 4.12, "volume_Å3_per_atom": 24.28, "magnetic_order": "antiferromagnetic", "kind_of_order_is_decided_in_this_method": true, "net_moment_μB_per_formula_unit": 0.0, "formation_energy_with_spin_orbit_eV_per_atom": -1.063, "band_gap_with_spin_orbit_eV": 1.91, "dimensions_of_bonding": 3, "is_polar": false, "nearest_neighbours_Å": {"Cu–Cl": 2.23, "Mn–Cl": 2.55, "Pb–Cl": 2.9}, "neighbours": {"Pb": "6 Cl at 2.90 Å [PbCl₆ octahedron]", "Cu": "3 Cl at 2.23 Å [CuCl₃ trigonal plane]", "Mn": "6 Cl at 2.55 Å [MnCl₆ octahedron]", "Cl": "1 Cu at 2.23 Å, 1 Mn at 2.55 Å (Cu–Cl–Mn 118°) and 1 Pb at 2.90 Å"}, "lowest_mixture_of_other_formulas": [{"formula": "Cu3Cl4", "space_group": "I-42m", "share_of_atoms": 0.35, "formation_energy_eV_per_atom": -0.68, "structure_is_from": "OQMD"}, {"formula": "MnCl2", "space_group": "R-3m", "share_of_atoms": 0.3, "formation_energy_eV_per_atom": -1.637, "structure_is_from": "the Materials Project"}, {"formula": "PbCl2", "space_group": "Pnma", "share_of_atoms": 0.3, "formation_energy_eV_per_atom": -1.383, "structure_is_from": "the Materials Project"}, {"formula": "Cu", "share_of_atoms": 0.05}], "energy_above_that_mixture_meV_per_atom": 50}, "notes_on_the_results": {"notes": ["Through its 6 Cl, Pb shares corners with 6 Cu and 6 Mn. Through its 3 Cl, Cu shares corners with 3 Pb and 3 Mn. Through its 6 Cl, Mn shares corners with 6 Pb and 6 Cu.", "Occupations of the d shells' natural orbitals, out of 1 for each spin, with U = 1.7 eV on Mn: Mn, majority 1.00 × 3, 0.99 × 2 and minority 0.09 × 2, 0.03, 0.02 × 2."]}, "run_times": {"relaxation_and_ground_state": ["The learned potential PET-OMat, first guess at the structure, which DFT may not use (10 atoms): 6 s on 4 vCPUs (Intel Xeon).", "r²SCAN+U single point, 4 runs (spin-polarised): from 11 s (10 atoms, 50 k-points, light settings) to 19 s (20 atoms, 25 k-points, light settings) on 4 vCPUs (Intel Xeon), summing to 59 s.", "r²SCAN+U single point, 5 runs (spin-polarised): from 10 s (10 atoms, 196 k-points) to 28 s (20 atoms, 100 k-points) on 16 vCPUs (Intel Xeon), summing to 79 s.", "r²SCAN+U relaxation (10 atoms, 50 k-points, spin-polarised, 6 steps): 11 s on 16 vCPUs (Intel Xeon).", "r²SCAN+U single point with band energies, 3 runs (20 atoms, spin-polarised): from 19 s (18 k-points, bands at 11 k-points) to 83 s (100 k-points, bands at 86 k-points) on 16 vCPUs (Intel Xeon), summing to 2.5 min.", "r²SCAN+U+SOC single point with band energies, 2 runs (20 atoms, 18 k-points): 52 s (with a search for the band edges over many further k-points) and 59 s (bands at 11 k-points) on 16 vCPUs (Intel Xeon).", "Together these used 98 vCPU-minutes."]}}